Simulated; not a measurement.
{"formula": "Mg2TiO4", "space_group": "P4_122", "property": "phonon spectrum", "method": {"name": "harmonic phonons by finite displacements in r²SCAN", "program": "The DFT code for the forces and phonopy 4.13 for the interpolation, with our own scripts for the force constants and sums", "known_error": "In our tests of r²SCAN on insulators without moments, the highest optical frequency at Γ, without any longitudinal shift, was typically 1.3% from the measured one (91 crystals) and the entropy at 298 K 1.2% (62), with nine in ten within about 6 and 4%, but one soft polar mode was 30% too low."}, "notes": ["The force constants are from frozen waves at 6 distinct wavevectors, on a superlattice that is at least 11 Å across.", "The LO–TO splitting is from Born charges and ε∞ found by perturbation theory with r²SCAN.", "The optical frequencies at Γ are without the shift of the longitudinal modes.", "The sums over the modes are given whether or not the crystal survives to each temperature, and leave out anharmonicity and thermal expansion.", "An instability between the calculated wavevectors could be missed, as could a weak one to a uniform strain.", "The Debye temperature is that of a Debye spectrum with the same mean frequency, and can lie far from the usual one, which rests on the sound waves.", "The dispersion's lines are in the reciprocal axes of the conventional cell, and run from Γ up to the wave that doubles the primitive cell. A point with * is interpolated, which is least sure for the lowest branches, and can make a real mode imaginary. At ζ = 0 the longitudinal modes have their shift for that direction.", "The remaining notes are on the crystal's structure and ground state.", "In a wide-gap oxide of Ti, V, Nb, Ta, Mo or W, the gap in r²SCAN is typically 0 to 15% below the measured edge of absorption, by our tests."], "values": {"has_imaginary_modes": false, "highest_frequency_cm-1": 782, "optical_frequencies_at_gamma_cm-1": [125, 151, 152, 152, 170, 180, 191, 206, 233, 240, 240, 254, 255, 255, 267, 270, 270, 272, 272, 273, 282, 290, 290, 293, 304, 325, 325, 328, 336, 336, 339, 349, 351, 356, 374, 374, 381, 385, 387, 403, 406, 406, 412, 417, 428, 428, 444, 444, 445, 445, 447, 447, 478, 478, 482, 490, 495, 500, 520, 520, 543, 544, 545, 549, 552, 571, 571, 577, 581, 581, 602, 602, 602, 627, 639, 657, 657, 673, 719, 719, 729], "highest_longitudinal_frequency_at_gamma_cm-1": 782, "frequencies_at_zone_boundary_cm-1": {"Z": [99, 99, 103, 103, 149, 149, 152, 152, 176, 176, 208, 208, 236, 236, 248, 248, 254, 254, 261, 261, 276, 276, 281, 281, 297, 297, 306, 306, 312, 312, 337, 337, 357, 357, 368, 368, 376, 376, 382, 382, 395, 395, 399, 399, 410, 410, 424, 424, 433, 433, 454, 454, 464, 464, 480, 480, 482, 482, 487, 487, 507, 507, 525, 525, 553, 553, 557, 557, 568, 568, 580, 580, 585, 585, 624, 624, 640, 640, 690, 690, 713, 713, 742, 742], "X": [101, 104, 133, 140, 147, 165, 176, 179, 194, 198, 206, 209, 232, 237, 240, 247, 257, 259, 264, 268, 272, 279, 292, 293, 295, 314, 315, 317, 320, 331, 334, 337, 348, 349, 352, 360, 365, 369, 374, 380, 391, 395, 404, 404, 406, 409, 420, 422, 427, 428, 433, 448, 450, 458, 458, 465, 479, 489, 492, 494, 506, 521, 523, 525, 530, 547, 550, 563, 570, 576, 577, 579, 586, 596, 610, 613, 624, 665, 670, 697, 715, 721, 747, 765], "R": [113, 113, 117, 117, 140, 140, 170, 170, 182, 182, 226, 226, 235, 235, 246, 246, 265, 265, 280, 280, 293, 293, 294, 294, 308, 308, 319, 319, 322, 322, 337, 337, 344, 344, 352, 352, 356, 356, 375, 375, 392, 392, 396, 396, 407, 407, 411, 411, 427, 427, 441, 441, 453, 453, 469, 469, 489, 489, 497, 497, 515, 515, 523, 523, 541, 541, 548, 548, 566, 566, 586, 586, 587, 587, 606, 606, 647, 647, 684, 684, 728, 728, 756, 756], "M": [138, 138, 143, 154, 167, 176, 176, 186, 194, 209, 221, 221, 250, 250, 250, 259, 259, 259, 276, 284, 285, 289, 297, 297, 300, 307, 307, 314, 316, 320, 335, 335, 349, 351, 351, 353, 364, 367, 371, 371, 378, 395, 412, 414, 414, 416, 416, 421, 427, 435, 435, 443, 444, 444, 455, 463, 466, 466, 468, 473, 516, 531, 535, 539, 539, 549, 549, 556, 575, 577, 578, 578, 606, 617, 617, 620, 649, 649, 662, 668, 713, 718, 718, 754], "A": [148, 148, 157, 157, 167, 167, 189, 189, 196, 196, 206, 206, 240, 240, 244, 244, 279, 279, 281, 281, 290, 290, 291, 291, 309, 309, 314, 314, 320, 320, 342, 342, 347, 347, 353, 353, 353, 353, 357, 357, 400, 400, 409, 409, 412, 412, 412, 412, 429, 429, 435, 435, 455, 455, 464, 464, 476, 476, 477, 477, 511, 511, 525, 525, 547, 547, 553, 553, 562, 562, 587, 587, 604, 604, 613, 613, 667, 667, 681, 681, 698, 698, 746, 746]}, "dispersion_cm-1": {"(ζ, 0, 0)": {"ζ = 0": [0, 0, 0, 125, 151, 151, 153, 170, 180, 191, 206, 233, 240, 241, 254, 255, 256, 267, 270, 270, 272, 273, 273, 282, 290, 293, 294, 304, 325, 328, 328, 336, 339, 349, 351, 356, 360, 374, 381, 383, 385, 387, 403, 406, 412, 417, 419, 428, 441, 444, 445, 445, 447, 447, 473, 478, 482, 490, 495, 500, 504, 520, 535, 543, 544, 545, 549, 552, 571, 572, 577, 581, 600, 602, 602, 627, 639, 656, 657, 673, 710, 719, 729, 782], "ζ = 1/4*": [52, 76, 119, 128, 146, 154, 170, 176, 188, 197, 203, 209, 236, 238, 244, 251, 255, 260, 265, 267, 269, 280, 284, 285, 303, 304, 313, 317, 317, 326, 334, 336, 342, 342, 355, 363, 365, 367, 374, 378, 390, 392, 399, 401, 413, 415, 417, 424, 434, 438, 441, 445, 453, 455, 470, 473, 478, 487, 492, 493, 519, 520, 523, 528, 535, 543, 549, 556, 567, 574, 581, 587, 599, 603, 606, 607, 632, 663, 667, 684, 716, 717, 735, 776], "ζ = 1/2": [101, 104, 133, 140, 147, 165, 176, 179, 194, 198, 206, 209, 232, 237, 240, 247, 257, 259, 264, 268, 272, 279, 292, 293, 295, 314, 315, 317, 320, 331, 334, 337, 348, 349, 352, 360, 365, 369, 374, 380, 391, 395, 404, 404, 406, 409, 420, 422, 427, 428, 433, 448, 450, 458, 458, 465, 479, 489, 492, 494, 506, 521, 523, 525, 530, 547, 550, 563, 570, 576, 577, 579, 586, 596, 610, 613, 624, 665, 670, 697, 715, 721, 747, 765]}, "(ζ, ζ, 0)": {"ζ = 0": [0, 0, 0, 125, 151, 151, 153, 170, 180, 191, 206, 233, 240, 241, 254, 255, 256, 267, 270, 270, 272, 273, 273, 282, 290, 293, 294, 304, 325, 328, 328, 336, 339, 349, 351, 356, 360, 374, 381, 383, 385, 387, 403, 406, 412, 417, 419, 428, 441, 444, 445, 445, 447, 447, 473, 478, 482, 490, 495, 500, 504, 520, 535, 543, 544, 545, 549, 552, 571, 572, 577, 581, 600, 602, 602, 627, 639, 656, 657, 673, 710, 719, 729, 782], "ζ = 1/4*": [100, 105, 145, 148, 149, 161, 167, 175, 192, 195, 213, 213, 219, 231, 244, 251, 254, 254, 271, 272, 274, 279, 289, 298, 300, 314, 319, 321, 322, 327, 330, 332, 338, 348, 354, 357, 367, 367, 378, 381, 391, 393, 396, 402, 413, 416, 419, 419, 436, 436, 438, 442, 446, 458, 463, 470, 479, 480, 485, 502, 508, 521, 522, 531, 539, 546, 549, 550, 562, 568, 579, 586, 604, 608, 609, 611, 638, 655, 676, 677, 714, 720, 733, 767], "ζ = 1/2": [138, 138, 143, 154, 167, 176, 176, 186, 194, 209, 221, 221, 250, 250, 250, 259, 259, 259, 276, 284, 285, 289, 297, 297, 300, 307, 307, 314, 316, 320, 335, 335, 349, 351, 351, 353, 364, 367, 371, 371, 378, 395, 412, 414, 414, 416, 416, 421, 427, 435, 435, 443, 444, 444, 455, 463, 466, 466, 468, 473, 516, 531, 535, 539, 539, 549, 549, 556, 575, 577, 578, 578, 606, 617, 617, 620, 649, 649, 662, 668, 713, 718, 718, 754]}, "(0, 0, ζ)": {"ζ = 0": [0, 0, 0, 125, 151, 151, 152, 170, 180, 191, 228, 233, 240, 240, 255, 255, 257, 267, 270, 270, 272, 272, 273, 290, 290, 293, 294, 304, 325, 325, 336, 336, 336, 339, 349, 351, 374, 374, 381, 385, 387, 398, 406, 406, 411, 412, 428, 428, 444, 444, 445, 445, 447, 447, 471, 478, 478, 490, 495, 500, 511, 520, 520, 543, 544, 545, 552, 571, 571, 577, 581, 581, 590, 602, 602, 627, 639, 657, 657, 673, 719, 719, 729, 755], "ζ = 1/4*": [53, 54, 78, 121, 139, 148, 161, 161, 178, 194, 224, 226, 234, 235, 246, 249, 256, 258, 260, 260, 273, 276, 286, 288, 288, 295, 298, 312, 316, 320, 325, 348, 352, 352, 355, 357, 371, 377, 379, 382, 393, 397, 398, 409, 415, 416, 416, 425, 435, 442, 447, 448, 462, 463, 469, 471, 480, 487, 492, 501, 507, 512, 526, 526, 547, 547, 566, 566, 566, 575, 580, 582, 583, 588, 616, 627, 639, 642, 678, 686, 704, 726, 732, 751], "ζ = 1/2": [99, 99, 103, 103, 149, 149, 152, 152, 176, 176, 208, 208, 236, 236, 248, 248, 254, 254, 261, 261, 276, 276, 281, 281, 297, 297, 306, 306, 312, 312, 337, 337, 357, 357, 368, 368, 376, 376, 382, 382, 395, 395, 399, 399, 410, 410, 424, 424, 433, 433, 454, 454, 464, 464, 480, 480, 482, 482, 487, 487, 507, 507, 525, 525, 553, 553, 557, 557, 568, 568, 580, 580, 585, 585, 624, 624, 640, 640, 690, 690, 713, 713, 742, 742]}}, "density_of_states": {"bin_width_cm-1": 40, "percent_of_modes": [0, 0, 2, 4, 5, 5, 8, 9, 9, 9, 8, 8, 6, 7, 7, 4, 3, 3, 3, 1]}, "mean_frequency_cm-1": 404, "mean_frequency_by_element_cm-1": {"Mg": 340, "Ti": 314, "O": 458}, "debye_temperature_of_the_mean_frequency_K": 774, "widest_gap_cm-1": 0, "zero_point_energy_meV_per_atom": 75.1, "vibrational_free_energy_meV_per_atom": {"50 K": 75, "100 K": 74, "200 K": 69, "298 K": 57, "600 K": -13, "1000 K": -161}, "vibrational_entropy_J_per_K_mol_atoms": {"50 K": 0.3, "100 K": 2.1, "200 K": 8.3, "298 K": 14.7, "600 K": 29.2, "1000 K": 41.3}, "isochoric_heat_capacity_J_per_K_mol_atoms": {"50 K": 1.0, "100 K": 5.0, "200 K": 13.4, "298 K": 18.1, "600 K": 22.9, "1000 K": 24.2}, "isochoric_specific_heat_at_298_K_J_per_g_K": 0.79, "mean_on_site_force_constant_N_per_m": {"Mg": 188, "Ti": 365, "O": 220}, "rms_displacement_along_one_axis_at_298_K_Å": {"Mg": 0.071, "Ti": 0.065, "O": 0.07}, "rms_displacement_along_one_axis_at_0_K_Å": {"Mg": 0.049, "Ti": 0.039, "O": 0.052}, "rms_displacement_by_axis_at_298_K_Å": {"Mg": {"c": 0.072, "perpendicular to c": 0.071}, "Ti": {"c": 0.066, "perpendicular to c": 0.065}, "O": {"c": 0.07, "perpendicular to c": 0.07}}}, "measured": ["Measured on Mg2TiO4 (Fd-3m): heat capacity 129 J/(mol K) (298 K).", "Measured on Mg2TiO4 (Fd-3m): heat capacity 129 J/(mol K), or 18.4 J/(K·mol of atoms) (298 K).", "Measured on Mg2TiO4 (alloy, Fd-3m): highest zone-centre phonon 728 cm⁻¹ (Raman spectroscopy).", "Measured on Mg2TiO4 (spinel, Fd-3m): standard entropy 24.8 cal/(mol K) (298 K).", "Measured on Mg2TiO4 (Fd-3m): standard entropy 115 J/(mol K), or 16.43 J/(K·mol of atoms) (298 K)."], "structure": {"cell": {"a": 5.978, "c": 8.396}, "sites": [["Mg", "4a", 0, 0.2485, 0], ["Mg", "4c", 0.2521, 0.2521, 0.375], ["Ti", "4b", 0.5, 0.2365, 0], ["O", "8d", 0.0266, 0.2627, 0.7523], ["O", "8d", 0.2607, 0.4831, 0.9834]], "relaxed_in": "r²SCAN", "starting_structure": "a calculated one from the Materials Cloud three-dimensional crystals database, as copied in the data set Massive Atomic Diversity"}, "ground_state": {"method": "r²SCAN", "program": "dft", "energy_above_hull_meV_per_atom": 5, "magnetic_order": "none"}, "notes_on_the_results": {"notes": ["The zone's boundary is listed only where a wave doubles the cell. The softest mode there has 38% of its kinetic energy on Ti, 35% on O and 27% on Mg, and moves the atoms mostly perpendicular to c. Ti moves furthest.", "The spectrum has no gap wider than 6 cm⁻¹."]}, "run_times": {"this_property": ["r²SCAN single point, 25 runs (28 atoms, 32 k-points): 24 to 49 s each on 4 vCPUs (AMD EPYC), summing to 14 min.", "r²SCAN single point, 76 runs (56 atoms, 16 k-points): 13 to 24 s each on 16 vCPUs, summing to 24 min.", "r²SCAN DFPT permittivity and Born charges with their ground state (28 atoms, 36 k-points, further k-points of its own for the field's response): 17 s on 16 vCPUs (Intel Xeon).", "phonopy, phonon spectrum and thermal properties from given force constants (28 atoms): 7 s on 4 vCPUs (AMD EPYC).", "phonopy, phonon density of states from given force constants (28 atoms): 3 s on 4 vCPUs (AMD EPYC).", "phonopy, phonon dispersion from given force constants (28 atoms): 2 s on 4 vCPUs (AMD EPYC).", "Together these used 7.5 vCPU-hours."]}}